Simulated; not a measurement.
{"formula": "BaZrS3", "space_group": "Pnma", "property": "relaxed structure and ground state", "method": {"name": "optB88-vdW", "program": "VASP 6.6.1", "in_general": "The crystal is relaxed with density functional theory in VASP, a plane-wave PAW code, using optB88-vdW, a nonlocal van der Waals functional, with spin. DFT starts from a learned potential's guess (PET-MAD or PET-OMat) where that lies near the starting structure, and from the starting structure too where the guess goes far. A few collinear magnetic orders are tried wherever a moment survives, and the relaxation keeps the starting symmetry unless such an order lowers it. All this is at 0 K, for perfectly ordered crystals, without zero-point energy, spin–orbit coupling or a Hubbard U. VASP gives the energies, forces and stresses, and our own optimiser moves the atoms and the cell, with the stress corrected for the finite cutoff."}, "structure": {"cell": {"a": 7.127, "b": 10.018, "c": 7.019}, "sites": [["Ba", "4c", 0.0508, 0.25, 0.4891], ["Zr", "4a", 0, 0, 0], ["S", "4c", 0.4942, 0.25, 0.567], ["S", "8d", 0.2087, 0.5348, 0.7086]], "relaxed_in": "optB88-vdW", "starting_structure": "a calculated one from the Materials Project", "before_relaxation": {"space_group": "Pnma", "cell": {"a": 7.134, "b": 10.042, "c": 7.064}, "sites": [["Ba", "4c", 0.043, 0.25, 0.4912], ["Zr", "4a", 0, 0, 0], ["S", "4c", 0.4942, 0.25, 0.5609], ["S", "8d", 0.2133, 0.5318, 0.7134]]}}, "values": {"volume_Å3_per_atom": 25.06, "density_g_per_cm3": 4.3, "formation_energy_eV_per_atom": -2.033, "band_gap_eV": 1.07, "least_direct_gap_eV": 1.07, "magnetic_order": "none"}, "notes_on_the_results": {"notes": ["Relaxed BaZrS₃: space group Pnma, 20 atoms in the primitive cell, 25.06 Å³ per atom, 4.30 g/cm³", "Neighbours: Ba has 10 S (8 at 3.14 to 3.43 and 2 at 3.92 to 4.00 Å) [2 more S at 4.31 Å]. Zr has 6 S (4 at 2.55 and 2 at 2.56 Å) [ZrS₆ octahedron]. S1 has 2 Zr at 2.55 Å (159° apart) and 4 Ba (2 at 3.14 to 3.21 and 2 at 3.92 to 4.00 Å). S2 has 2 Zr at 2.55 and 2.56 Å (156° apart) and 3 Ba (1 at 3.16, 1 at 3.39 and 1 at 3.43 Å).", "Formation energy: −2.033 eV per atom, from bcc Ba (space group Im-3m), hcp Zr (space group P6_3/mmc) and orthorhombic S₈ (space group Fddd).", "Magnetism: no moments survive from a start with parallel spins.", "Band gap (optB88-vdW): 1.07 eV, direct, at Γ."]}, "run_times": {"this_calculation": ["VASP, optB88-vdW single point, 2 runs (20 atoms): 97 s (36 k-points) and 1.8 min (12 k-points, spin-polarised, light settings) on 32 vCPUs (AMD EPYC).", "The learned potential PET-OMat, finite-difference Hessian to precondition DFT's relaxation (20 atoms): 9 s on 4 vCPUs (Intel Xeon).", "VASP, optB88-vdW relaxation (20 atoms, 12 k-points, 3 steps): 2.8 min on 32 vCPUs (Intel Xeon).", "VASP, optB88-vdW single point with band energies (20 atoms, 24 k-points, bands at 60 k-points): 5.3 min on 32 vCPUs (AMD EPYC).", "Together these used 6.2 vCPU-hours."]}}